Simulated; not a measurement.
{"formula": "Ba2AuP3", "space_group": "P2_1/c", "property": "relaxed structure and formation energy", "method": {"name": "r²SCAN+rVV10", "program": "dft", "known_error": "On compounds with a large volume per atom in our tests, it missed measured formation enthalpies by 0.06 eV per atom and volumes by 1.7% on average. Its competing phases and elements may have used any of our builds. Put on one zero, their energies agreed within 0.13 meV per atom in nine of ten, but about one magnetic run in fifty ended in another state."}, "notes": ["A learned potential took the relaxation's first steps, and DFT finished it. No distortion of lower symmetry was looked for, except any that an order of spins or orbitals brings, so the crystal may be unstable against one.", "The values with spin–orbit coupling rest on a further run, with no atom moved. All the others leave it out.", "The hull is built from a list of measured and predicted phases of these elements, in the same method. Most of those were relaxed by a learned potential and then loosely by DFT, which in a few left the potential's cell as it was.", "In our tests the cohesive energies of 22 transition metals missed by 0.4 eV per atom on average, and a compound carries its elements' errors in proportion.", "A label such as Ba1 counts that element's sites, in the structure's order.", "The formation energy is relative to bcc Ba, fcc Au and black P (measured enthalpies usually start from red P or else from white P, which lies higher).", "Our list of phases has no other structure of this formula, so none was compared."], "caution": "Some of these results are doubtful; see the notes after them.", "values": {"formation_energy_eV_per_atom": -1.027, "energy_above_hull_meV_per_atom": 0, "cohesive_energy_eV_per_atom": 4.18, "band_gap_eV": 0.51, "gap_is_direct": false, "least_direct_gap_eV": 0.6, "density_g_per_cm3": 6.11, "volume_Å3_per_atom": 25.55, "magnetic_order": "none", "formation_energy_with_spin_orbit_eV_per_atom": -1.033, "band_gap_with_spin_orbit_eV": 0.52, "least_direct_gap_with_spin_orbit_eV": 0.59, "dimensions_of_bonding": 3, "is_polar": false, "nearest_neighbours_Å": {"P–P": 2.21, "Au–P": 2.43, "Ba–P": 3.2}, "neighbours": {"Ba1": "9 P at 3.20 to 3.84 Å and 3 Au (1 at 3.41, 1 at 3.46 and 1 at 3.51 Å)", "Ba2": "9 P at 3.27 to 3.55 Å and 3 Au (1 at 3.46, 1 at 3.50 and 1 at 3.51 Å)", "Au": "3 P (1 at 2.43, 1 at 2.44 and 1 at 2.50 Å) [AuP₃ trigonal plane]", "P1": "1 P at 2.21 Å, 1 Au at 2.44 Å (P–P–Au 123°) and 6 Ba at 3.30 to 3.51 Å", "P2": "2 P at 2.21 and 2.27 Å (122° apart) and 6 Ba at 3.20 to 3.84 Å", "P3": "1 P at 2.27 Å, 2 Au at 2.43 and 2.50 Å and 5 Ba at 3.28 to 3.54 Å"}, "lowest_mixture_of_other_formulas": [{"formula": "BaP2", "space_group": "P2_1/c", "share_of_atoms": 0.5, "formation_energy_eV_per_atom": -1.016, "structure_is_from": "the Materials Project"}, {"formula": "BaAuP", "space_group": "P6_3/mmc", "share_of_atoms": 0.5, "formation_energy_eV_per_atom": -1.039, "structure_is_from": "the Materials Project"}], "energy_above_that_mixture_meV_per_atom": 0}, "structure": {"cell": {"a": 6.516, "b": 7.207, "c": 13.066, "beta": 91.95}, "sites": [["Ba", "4e", 0.1238, 0.2342, 0.1706], ["Ba", "4e", 0.3363, 0.7416, 0.0598], ["Au", "4e", 0.3712, 0.5859, 0.3139], ["P", "4e", 0.1791, 0.1238, 0.9216], ["P", "4e", 0.1664, 0.073, 0.3982], ["P", "4e", 0.409, 0.5791, 0.8106]], "relaxed_in": "r²SCAN+rVV10", "before_relaxation": {"source": "a guess, made by putting other elements into another crystal's structure, and relaxing or resizing it with learned potentials", "space_group": "P2_1/c", "cell": {"a": 6.578, "b": 7.224, "c": 13.135, "beta": 91.92}, "sites": [["Ba", "4e", 0.1258, 0.2401, 0.1703], ["Ba", "4e", 0.3399, 0.7442, 0.0617], ["Au", "4e", 0.3631, 0.5912, 0.3163], ["P", "4e", 0.1737, 0.1211, 0.9201], ["P", "4e", 0.1763, 0.0746, 0.4012], ["P", "4e", 0.4042, 0.5734, 0.8047]]}}, "notes_on_the_results": {"notes": ["With a gap as narrow as this crystal's, r²SCAN+rVV10 can put the wrong valley lowest, as it does in Ge.", "Through its 9 P, Ba1 shares faces with 8 Ba, edges with 6 Ba and 3 Au, and corners with 6 Ba and 3 Au. Through its 9 P, Ba2 shares faces with 7 Ba, edges with 7 Ba and 3 Au, and corners with 6 Ba and 3 Au. Through its 3 P, Au shares edges with 6 Ba, and corners with 6 Ba and 2 Au (Au–P–Au 123°).", "The relaxed crystal is itself among the listed phases, one built by analogy with a form of Ba₂PdP₃.", "No moments survive from a start with parallel spins.", "The band gap is indirect, from Γ to a point near k = (0.5, 0.46, 0). The least direct gap lies at a point near k = (0.5, 0.42, 0). Here k is in the reciprocal axes of the conventional cell.", "At its size, the gap in r²SCAN+rVV10 is typically 20 to 40% too narrow, by our tests, and can be under half the real one."]}, "run_times": {"relaxation_and_ground_state": ["The learned potential PET-MAD, first guess at the structure, which DFT may not use (24 atoms): 12 s on 4 vCPUs (AMD EPYC).", "r²SCAN+rVV10 single point, 3 runs (24 atoms): from 11 s (24 k-points) to 17 s (64 k-points) on 16 vCPUs (AMD EPYC), summing to 40 s.", "r²SCAN+rVV10 relaxation (24 atoms, 36 k-points, 7 steps): 27 s on 16 vCPUs (AMD EPYC).", "r²SCAN+rVV10 single point with band energies, 4 runs (24 atoms, 48 k-points): from 14 s (bands at 10 k-points) to 30 s (bands at 93 k-points) on 16 vCPUs (AMD EPYC), summing to 77 s.", "r²SCAN+rVV10+SOC single point with band energies (24 atoms, 24 k-points, bands at 15 k-points): 39 s on 16 vCPUs (AMD EPYC).", "Together these used 50 vCPU-minutes."]}}